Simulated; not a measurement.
{"formula": "BiMg2FeO6", "space_group": "R3", "property": "lattice thermal conductivity", "of": {"temperature_K": 300}, "method": {"name": "the phonons' Boltzmann equation with three-phonon, four-phonon and isotope scattering but none by spins, and wave-like tunnelling between branches, on forces from r²SCAN+U", "program": "The DFT code, phono3py 4.13 and FourPhonon 1.3, with our own scripts for the force constants", "known_error": "In our test of r²SCAN near 300 K on 44 crystals that are bonded in three dimensions, it lay typically 13% above single crystals' measured values and 50% above polycrystals', and one in ten was off by a factor of 2. None of those was a metal or a magnet, or held hydrogen."}, "notes": ["The crystal is taken as perfectly ordered, and any mixing of its elements on one kind of site, as in a solid solution, would usually lower the conductivity, and greatly if their masses differ widely.", "The conductivity is a mean over directions, for the perfect lattice as it is at 0 K, whether or not that survives to this temperature.", "The force constants were fitted to the forces in 70 randomly displaced supercells, with Born charges found by perturbation theory with PBEsol+U, on the crystal as relaxed in that, with a U of 3.5 eV on Fe.", "The strongest bonds set the cubic forces' share, which says little of a loosely held atom.", "The carriers' medians are weighted by the heat that each mode carries, and that of the free path needn't be the product of the other two. These medians follow whichever modes still carry the heat, so more scattering can raise them.", "Branches are counted from the lowest at each wavevector.", "The phonons' mesh has 1,089 wavevectors, and a listed mode's share of the heat is that of all its equivalent wavevectors together. The modes nearest Γ also stand for the longer waves that the mesh misses, so their shares, and those of the lowest frequencies, depend on the mesh.", "Tunnelling between branches is in the conductivity, and is left out of the shares of the heat and of the medians.", "An element's sites are numbered in the order in which the structure lists them.", "The heat capacity and the diffusivity too are the vibrations' alone.", "Wavevectors q are in the reciprocal axes of the conventional cell.", "The vibrations are calculated without spin–orbit coupling, which can shift them with such heavy atoms.", "The remaining notes are on the crystal's structure and ground state.", "In our tests on oxides, the gap in r²SCAN with a U missed measured ones by 0.5 eV on average, and was about as often too wide as too narrow.", "r²SCAN+U can choose the wrong magnetic order, or give one to a crystal that really has none."], "structure": {"cell": {"a": 5.235, "c": 14.054}, "sites": [["Bi", "3a", 0, 0, 0], ["Mg", "3a", 0, 0, 0.2082], ["Mg", "3a", 0, 0, 0.7088], ["Fe", "3a", 0, 0, 0.4973], ["O", "9b", 0.0091, 0.6986, 0.1042], ["O", "9b", 0.0391, 0.3707, 0.2687]], "relaxed_in": "r²SCAN+U (U = 2.5 eV on Fe)", "starting_structure": "a calculated one from the Alexandria database"}, "values": {"conductivity_W_per_m_K": 8.8, "conductivity_by_axis_W_per_m_K": {"a": 8.6, "b": 8.6, "c": 9.3}, "isotopically_pure_conductivity_W_per_m_K": 8.9, "conductivity_in_100_nm_grains_W_per_m_K": 4.5, "frequency_below_which_heat_is_carried_in_100_nm_grains_cm-1": {"50%": 81, "90%": 201}, "percent_of_heat_by_the_lowest_three_branches_in_100_nm_grains": 87, "lattice_thermal_diffusivity_mm2_per_s": 3.1, "isochoric_heat_capacity_MJ_per_m3_K": 2.86, "heat_carriers": {"median_free_path_nm": 94, "median_speed_km_per_s": 3.5, "median_lifetime_ps": 21, "percent_of_heat_capacity_that_carries_half_the_heat": 0.4}, "frequency_below_which_heat_is_carried_cm-1": {"50%": 59, "90%": 110}, "percent_of_heat_by_frequency_cm-1": {"0 to 25": 3, "25 to 50": 33, "50 to 75": 29, "75 to 100": 20, "100 to 125": 8, "125 to 150": 0, "150 to 175": 0, "175 to 200": 1, "200 to 225": 0, "over 225": 5}, "percent_of_heat_by_branch": {"1": 24, "2": 37, "3": 32, "4": 0, "5": 1, "6": 1, "7 to 30": 5}, "modes_that_carry_the_most_heat": [{"branch": 3, "at": "q = (1/11, 0, 0)", "equivalent_wavevectors": 6, "frequency_cm-1": 45, "speed_km_per_s": 6.5, "lifetime_ps": 62, "percent_of_heat": 10.2}, {"branch": 2, "at": "q = (1/11, 0, 1/3)", "equivalent_wavevectors": 6, "frequency_cm-1": 39, "speed_km_per_s": 3.6, "lifetime_ps": 100, "percent_of_heat": 5.3}, {"branch": 3, "at": "q = (0, 0, 1/3)", "equivalent_wavevectors": 2, "frequency_cm-1": 50, "speed_km_per_s": 6.1, "lifetime_ps": 76, "percent_of_heat": 5.0}, {"branch": 2, "at": "q = (1/11, 0, 0)", "equivalent_wavevectors": 6, "frequency_cm-1": 26, "speed_km_per_s": 3.7, "lifetime_ps": 78, "percent_of_heat": 4.2}, {"branch": 2, "at": "q = (0, 1/11, 1/3)", "equivalent_wavevectors": 6, "frequency_cm-1": 40, "speed_km_per_s": 3.7, "lifetime_ps": 67, "percent_of_heat": 3.6}, {"branch": 1, "at": "q = (1/11, 0, 0)", "equivalent_wavevectors": 6, "frequency_cm-1": 24, "speed_km_per_s": 3.6, "lifetime_ps": 61, "percent_of_heat": 3.0}, {"branch": 1, "at": "q = (0, 1/11, 1/3)", "equivalent_wavevectors": 6, "frequency_cm-1": 38, "speed_km_per_s": 3.5, "lifetime_ps": 59, "percent_of_heat": 2.9}, {"branch": 3, "at": "q = (1/11, 0, 1/3)", "equivalent_wavevectors": 6, "frequency_cm-1": 67, "speed_km_per_s": 5.9, "lifetime_ps": 20, "percent_of_heat": 2.7}], "heat_capacity_weighted_anharmonic_linewidth_percent_of_frequency": 1.4, "cubic_forces_at_classical_thermal_displacements_percent_of_harmonic": 15, "four_phonon_percent_of_heat_carrying_phonons_scattering": 3, "tunnelling_percent_of_conductivity": 3}, "ground_state": {"method": "r²SCAN+U", "program": "dft", "energy_above_hull_meV_per_atom": 21, "magnetic_order": "antiferromagnetic"}, "notes_on_the_results": {"notes": ["The forces are those of the antiferromagnetic state that was calculated, at 0 K. Its spins then have less symmetry than the crystal, so the fit averages the force constants over their domains, and misses the harmonic forces by 0.7%. Heat that the spins carry is left out, and so is their scattering of phonons. That scattering would lower the lattice's part, above all where the spins are disordered. In our test at 300 K, MnF₂, MnO and MnTe, and NiO and Fe₂O₃ with a U, came out at 0.7 to 1.4 times their measured conductivities, but Cr₂O₃ at 3.4 times.", "The conductivity would be 3% higher without four-phonon scattering, and unchanged in the relaxation-time approximation.", "Our own correction for the longest sound waves, which phono3py's mesh samples poorly, gives 17% of the conductivity.", "The grains' walls are taken to scatter every phonon. The conductivity in grains includes 0.27 W/(m K) of tunnelling, which was calculated again with the walls' scattering added to the modes' widths.", "By the fitted force constants, the lowest optical mode at Γ is 186 cm⁻¹, moving the atoms mostly along c, with 33% of its kinetic energy on Bi, 29% on Mg (27% on Mg2), 26% on Fe and 12% on O; and the lowest mode of the waves that double the cell, at q = (0, 1/2, 1), is 100 cm⁻¹, with 78% of its kinetic energy on Bi and 11% on O. A mode can be low because its atoms are heavy, so these shares needn't show which atom is held most loosely.", "A separate calculation of its harmonic spectrum, by frozen waves, found no imaginary mode at its own wavevectors."]}, "run_times": {"this_property": ["Drawing of randomly displaced supercells: 2 s on 4 vCPUs (Intel Xeon).", "r²SCAN+U single point, 74 runs (spin-polarised): from 21 s (60 atoms, 12 k-points) to 81 s (100 atoms, 18 k-points) on 16 vCPUs (AMD EPYC), summing to 47 min.", "PBEsol+U single point (20 atoms, 48 k-points, spin-polarised): 20 s on 4 vCPUs (Intel Xeon 6975P-C).", "PBEsol+U relaxation (20 atoms, 48 k-points, spin-polarised, 6 steps): 17 s on 16 vCPUs (AMD EPYC).", "PBEsol+U single point (20 atoms, 168 k-points, spin-polarised): 33 s on 16 vCPUs (AMD EPYC).", "PBEsol+U single point with band energies, 2 runs (20 atoms, 168 k-points, spin-polarised): 31 s (bands at 29 k-points) and 49 s (bands at 154 k-points) on 16 vCPUs (AMD EPYC).", "PBEsol+U DFPT permittivity and Born charges with their ground state (20 atoms, 96 k-points, further k-points of its own for the field's response, spin-polarised): 2.4 min on 16 vCPUs (AMD EPYC).", "phono3py and FourPhonon, phonon Boltzmann transport with three-phonon scattering and randomly sampled four-phonon processes, after a fit of force constants to given forces (10 atoms, 1,089 three-phonon q-points): 3.9 min on 16 vCPUs (AMD EPYC).", "Together these used 15 vCPU-hours."]}}